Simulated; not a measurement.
{"formula": "Mg5Zn6Al", "space_group": "Immm", "property": "electric field gradients and quadrupole couplings", "method": {"name": "r²SCAN", "program": "dft", "known_error": "In our tests on 74 crystals, 83 quadrupole couplings of various elements lay typically 10% from the measured ones, and within 25% four times in five, though small ones can be far off."}, "notes": ["The gradients are for atoms at rest. Vzz is the tensor's principal value of largest size. A coupling is the size of eQVzz/h, for the isotope's tabulated quadrupole moment Q (Stone, IAEA, INDC(NDS)-0833, 2021). A site's number counts its element's sites in the structure's order."], "caution": "Some of these results are doubtful; see the notes after them.", "values": {"sites": {"Mg1": {"Vzz_1e21_V_per_m2": -0.4, "asymmetry": 0.72, "isotope": "25Mg", "quadrupole_coupling_size_MHz": 1.91, "highest_NQR_line_MHz": 0.529}, "Mg2": {"Vzz_1e21_V_per_m2": 0.23, "asymmetry": 0.44, "isotope": "25Mg", "quadrupole_coupling_size_MHz": 1.13, "highest_NQR_line_MHz": 0.327}, "Mg3": {"Vzz_1e21_V_per_m2": 0.14, "asymmetry": 0.65, "isotope": "25Mg", "quadrupole_coupling_size_MHz": 0.672, "highest_NQR_line_MHz": 0.188}, "Zn1": {"Vzz_1e21_V_per_m2": -0.67, "asymmetry": 0.37, "isotope": "67Zn", "quadrupole_coupling_size_MHz": 1.97, "highest_NQR_line_MHz": 0.575}, "Zn2": {"Vzz_1e21_V_per_m2": 0.46, "asymmetry": 0.62, "isotope": "67Zn", "quadrupole_coupling_size_MHz": 1.34, "highest_NQR_line_MHz": 0.379}, "Al": {"Vzz_1e21_V_per_m2": 0.27, "asymmetry": 0.63, "Vzz_axis": "along a", "isotope": "27Al", "quadrupole_coupling_size_MHz": 0.96, "highest_NQR_line_MHz": 0.27}}}, "structure": {"cell": {"a": 4.63, "b": 6.412, "c": 13.746}, "sites": [["Mg", "2a", 0, 0, 0], ["Mg", "4i", 0, 0, 0.3246], ["Mg", "4j", 0.5, 0, 0.1628], ["Zn", "4h", 0, 0.2249, 0.5], ["Zn", "8l", 0, 0.264, 0.161], ["Al", "2d", 0.5, 0, 0.5]], "relaxed_in": "r²SCAN", "starting_structure": "a calculated one from the Alexandria database"}, "ground_state": {"method": "r²SCAN", "program": "dft", "energy_above_hull_meV_per_atom": 90, "magnetic_order": "none"}, "notes_on_the_results": {"notes": ["At Al, a coarser mesh of k-points changes the gradient by 17%.", "By Löwdin's projections, Al's p orbital along the axis of Vzz holds 1.15 electrons, and the two across it 1.17 each on average. These counts move charge from anions to cations, so they compare only between sites with like neighbours, and to about 0.03 electron. In our tests an imbalance of under 0.2 electron followed the gradient poorly.", "At Mg1, Mg2, Mg3, Zn1 and Zn2, a coarser mesh of k-points may change the gradient by up to a quarter, or by 0.04 × 10²¹ V/m² where it is small.", "The remaining notes are on the crystal's structure and ground state.", "The crystal's relaxation began in space group C2/m with 12 atoms in the primitive cell, and ended within 0.03 Å of the higher symmetry of space group Immm."]}, "run_times": {"this_property": ["r²SCAN single point with electric field gradients, 2 runs (12 atoms): 15 s (440 k-points) and 22 s (960 k-points) on 16 vCPUs (AMD EPYC).", "r²SCAN single point (12 atoms, 440 k-points): 18 s on 16 vCPUs (AMD EPYC).", "Together these used 15 vCPU-minutes."]}}